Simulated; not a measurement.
{"material": "amorphous Al₀.₇La₀.₃O₁.₅ on InGaAs₂", "family": "amorphous insulators on silicon, germanium and other cubic channels", "design": {"channel": "InGaAs2", "host": "Al", "guest": "La", "share": 0.3, "nitrogen": 0}, "what": "one periodic stack of amorphous Al₀.₇La₀.₃O₁.₅ and InGaAs₂(001), with two interfaces", "formula": "Al42Ga24In24La18As40O102", "method": "A stack is periodic, with two abrupt interfaces on InGaAs₂(001), and has no native oxide, interlayer, hydrogen or fixed charge. Both of the channel's faces end in Ga and In. The insulator has just enough extra anions to take the electrons of the faces' cut bonds. The channel is an unstrained, ordered cell of eight atoms, and not a random alloy. The insulator was melted and quenched between the faces by the learned potential PET-MAD, with every mass set to 25 u, under restraints that keep the channel whole, its back bonds free of anions, the anions apart and the film unpolarised. Then r²SCAN relaxed it for up to about eight steps at one k-point, with the channel's inner planes held, and lined up the two sides by the potentials at their atoms. The insulator's edges are medians over 6 cells of the glass alone, which PET-MAD quenched and r²SCAN relaxed. They are from PBE0 with 1/ε∞ of exact exchange, in one snapshot of PET-MAD's zero-point and 300 K vibrations. The channel's edges are HSE06's at r²SCAN's lattice, with the valence edge raised as spin–orbit coupling raises r²SCAN's. The code is our DFT code, but for the channel's lattice and spin–orbit shift and the glass's ε∞, which are VASP's.", "check_against_measurements": {"summary": "This method failed its check, against internal photoemission from one group on 12 channels and photoemission from seven groups on silicon. Between channels, a change in the insulator's conduction edge over the channel's valence edge was 0.68 eV off (root mean square), where 0.5 was allowed and predicting no change gives 0.70. A change of insulator was 0.69 eV off for electrons, against 0.64, and 0.87 for holes, against 0.92. Without silica, both were about twice as far off as predicting no change. Against internal photoemission, the conduction edges of insulators other than silica lay 0.5 eV too low on silicon, on average, and 0.5 eV too high on germanium. Barriers for holes were 0.7 eV too high on average, and Al₂O₃'s and HfO₂'s on silicon 0.9 to 2.3 eV too high. Nine of the alloy channels weren't compared, SiGe among them. The channel's gap, which the barrier for electrons subtracts, is unchecked, as are the density, the permittivity and the bonds.", "properties": {}}, "caveats": ["The potential feels no long-range field, and it sets where the ions near the interface end up, and so the interface's dipole. Melting eight pairs again in r²SCAN moved their mean barriers by up to 0.7 eV, and the standard errors leave that out.", "A stack has a gap if r²SCAN gives it over 0.3 eV at its one k-point. The others are averaged in, and the mean is unsound if they are the majority.", "By our own rule, a cell is partly crystallised if its cations' strongest Bragg peak is over half a perfect crystal's. Glassy ones have 0.15 to 0.4 of it, and some lie between.", "The hybrid's gaps of these glasses can miss those of real films by about 2 eV either way. Silica's is 9.9 eV against a measured 8.9 (Afanas'ev and Stesmans, 2000)."], "against_photoemission": "This very pair wasn't compared. In the check's Al₂O₃ on InGaAs₂, the insulator's conduction edge over the channel's valence edge is 0.27 eV below one group's measured value, and the barrier for holes is 1.33 eV above what follows from that group's gap of the insulator. This design may miss by another amount.", "this_stack": {"electron_barrier_ev": 3.422, "hole_barrier_ev": 2.543, "r2scan_gap_at_one_k_point_ev": 1.403}, "mean_of_all_stacks": {"electron_barrier_ev": 3.164, "hole_barrier_ev": 2.801, "percent_with_a_gap": 100.0}, "partly_crystallised": false, "strongest_bragg_peak_of_the_cations": 0.193, "mean_atom_of_the_channel_faces": {"bonds_to_insulator_anions": 2.125, "bonds_to_insulator_cations": 0.188, "bonds_along_the_face": 0.0, "share_with_under_four_bonds": 0.062}, "largest_force_left_ev_angstrom": 0.542, "quench_ps": 14.4, "structure_from_learned_potential": {"lattice_angstrom": [[11.782, 0.0, 0.0], [0.0, 11.782, 0.0], [0.0, 0.0, 32.489]], "sites_fractional": [["Ga", 0.9866, 0.9847, 0.4521], ["In", 0.2186, 0.2247, 0.4501], ["Ga", 0.0141, 0.5206, 0.4532], ["In", 0.2442, 0.728, 0.4511], ["Ga", 0.5193, 0.0238, 0.4527], ["In", 0.7225, 0.2474, 0.4447], ["Ga", 0.5247, 0.5504, 0.4657], ["In", 0.765, 0.7755, 0.4452], ["As", 0.1072, 0.3747, 0.4078], ["As", 0.3848, 0.131, 0.4085], ["As", 0.1168, 0.8715, 0.4092], ["As", 0.396, 0.6272, 0.4072], ["As", 0.5976, 0.395, 0.4114], ["As", 0.8873, 0.1323, 0.4097], ["As", 0.6106, 0.8859, 0.4056], ["As", 0.8889, 0.6278, 0.4072], ["Ga", 0.9995, 0.2511, 0.3614], ["In", 0.2514, 0.9994, 0.363], ["Ga", 0.0031, 0.7508, 0.3616], ["In", 0.2535, 0.5005, 0.364], ["Ga", 0.4979, 0.2569, 0.3626], ["In", 0.753, 0.0059, 0.3624], ["Ga", 0.5008, 0.7529, 0.3616], ["In", 0.7485, 0.4996, 0.3636], ["As", 0.1151, 0.125, 0.3173], ["As", 0.385, 0.375, 0.3173], ["As", 0.1151, 0.625, 0.3173], ["As", 0.385, 0.875, 0.3173], ["As", 0.6151, 0.125, 0.3173], ["As", 0.885, 0.375, 0.3173], ["As", 0.6151, 0.625, 0.3173], ["As", 0.885, 0.875, 0.3173], ["Ga", 0.0, 0.0, 0.272], ["In", 0.25, 0.25, 0.272], ["Ga", 0.0, 0.5, 0.272], ["In", 0.25, 0.75, 0.272], ["Ga", 0.5, 0.0, 0.272], ["In", 0.75, 0.25, 0.272], ["Ga", 0.5, 0.5, 0.272], ["In", 0.75, 0.75, 0.272], ["As", 0.1151, 0.375, 0.2266], ["As", 0.385, 0.125, 0.2266], ["As", 0.1151, 0.875, 0.2266], ["As", 0.385, 0.625, 0.2266], ["As", 0.6151, 0.375, 0.2266], ["As", 0.885, 0.125, 0.2266], ["As", 0.6151, 0.875, 0.2266], ["As", 0.885, 0.625, 0.2266], ["Ga", 0.0, 0.25, 0.1813], ["In", 0.25, 0.0, 0.1813], ["Ga", 0.0, 0.75, 0.1813], ["In", 0.25, 0.5, 0.1813], ["Ga", 0.5, 0.25, 0.1813], ["In", 0.75, 0.0, 0.1813], ["Ga", 0.5, 0.75, 0.1813], ["In", 0.75, 0.5, 0.1813], ["As", 0.1151, 0.125, 0.136], ["As", 0.385, 0.375, 0.136], ["As", 0.1151, 0.625, 0.136], ["As", 0.385, 0.875, 0.136], ["As", 0.6151, 0.125, 0.136], ["As", 0.885, 0.375, 0.136], ["As", 0.6151, 0.625, 0.136], ["As", 0.885, 0.875, 0.136], ["Ga", 0.0097, 0.9921, 0.0934], ["In", 0.2554, 0.2504, 0.0894], ["Ga", 0.0002, 0.5043, 0.0914], ["In", 0.2572, 0.7423, 0.0902], ["Ga", 0.4954, 0.006, 0.0918], ["In", 0.7429, 0.2572, 0.0932], ["Ga", 0.4982, 0.5046, 0.088], ["In", 0.7549, 0.7413, 0.0895], ["As", 0.1229, 0.3874, 0.0477], ["As", 0.3984, 0.1354, 0.0413], ["As", 0.1354, 0.8823, 0.047], ["As", 0.3758, 0.629, 0.0345], ["As", 0.6361, 0.3942, 0.0439], ["As", 0.8832, 0.118, 0.056], ["As", 0.6117, 0.8779, 0.0511], ["As", 0.8979, 0.6292, 0.0413], ["Ga", 0.0025, 0.2407, 0.0172], ["In", 0.2749, 0.9967, 0.9965], ["Ga", 0.0214, 0.7682, 0.9991], ["In", 0.1911, 0.5397, 0.99], ["Ga", 0.5481, 0.2484, 0.0018], ["In", 0.7442, 0.0096, 0.0105], ["Ga", 0.4931, 0.7937, 0.9983], ["In", 0.8236, 0.4566, 0.9965], ["O", 0.2383, 0.3099, 0.5052], ["O", 0.946, 0.1218, 0.7504], ["O", 0.1702, 0.7719, 0.7731], ["O", 0.4281, 0.7391, 0.8346], ["O", 0.9474, 0.9038, 0.6242], ["O", 0.8859, 0.8811, 0.4772], ["La", 0.1509, 0.7424, 0.7022], ["Al", 0.71, 0.1203, 0.5208], ["La", 0.6001, 0.1109, 0.6962], ["O", 0.2032, 0.6234, 0.8415], ["O", 0.9523, 0.4602, 0.5011], ["Al", 0.9273, 0.2221, 0.7099], ["O", 0.0228, 0.9529, 0.7048], ["O", 0.4536, 0.1782, 0.6447], ["O", 0.2268, 0.8477, 0.6227], ["O", 0.9372, 0.3314, 0.9768], ["O", 0.2946, 0.6588, 0.6667], ["La", 0.3298, 0.0376, 0.6437], ["Al", 0.0277, 0.1178, 0.7979], ["O", 0.6294, 0.7446, 0.7037], ["O", 0.9833, 0.7192, 0.8163], ["Al", 0.5535, 0.8289, 0.5927], ["O", 0.8513, 0.9067, 0.7767], ["O", 0.2551, 0.3861, 0.7131], ["O", 0.3791, 0.2017, 0.8132], ["La", 0.527, 0.5319, 0.9511], ["O", 0.912, 0.105, 0.8306], ["Al", 0.7892, 0.5585, 0.8155], ["O", 0.5864, 0.8853, 0.8938], ["O", 0.6577, 0.2644, 0.6495], ["Al", 0.2144, 0.9829, 0.8893], ["O", 0.4461, 0.0588, 0.7448], ["O", 0.4006, 0.5767, 0.5021], ["O", 0.6682, 0.1601, 0.982], ["La", 0.7852, 0.7978, 0.6661], ["O", 0.1156, 0.0473, 0.628], ["La", 0.696, 0.3226, 0.7777], ["O", 0.7207, 0.9656, 0.9496], ["O", 0.148, 0.2968, 0.6459], ["Al", 0.0878, 0.8654, 0.601], ["Al", 0.1432, 0.0225, 0.728], ["La", 0.2242, 0.5101, 0.5322], ["La", 0.0358, 0.3982, 0.8156], ["O", 0.4741, 0.762, 0.6339], ["O", 0.8692, 0.6353, 0.6487], ["O", 0.7483, 0.1396, 0.8879], ["O", 0.57, 0.7128, 0.9619], ["Al", 0.3501, 0.6182, 0.8493], ["O", 0.4343, 0.0079, 0.4987], ["Al", 0.483, 0.2555, 0.9065], ["La", 0.9314, 0.5267, 0.713], ["Al", 0.7181, 0.8448, 0.9158], ["O", 0.5267, 0.3131, 0.7364], ["O", 0.6854, 0.4604, 0.7068], ["Al", 0.6563, 0.6424, 0.5245], ["Al", 0.3711, 0.9309, 0.747], ["O", 0.9509, 0.2618, 0.5894], ["O", 0.4606, 0.5307, 0.7335], ["O", 0.6512, 0.4961, 0.8112], ["O", 0.3202, 0.9258, 0.7996], ["La", 0.0905, 0.265, 0.9263], ["O", 0.8611, 0.4552, 0.7855], ["O", 0.1875, 0.1509, 0.7118], ["O", 0.0422, 0.7254, 0.5911], ["O", 0.7902, 0.7172, 0.9263], ["O", 0.0906, 0.5434, 0.7675], ["O", 0.3069, 0.7938, 0.5071], ["Al", 0.0351, 0.0137, 0.9565], ["O", 0.9604, 0.297, 0.8762], ["La", 0.9674, 0.7597, 0.8885], ["O", 0.4445, 0.9276, 0.58], ["O", 0.6994, 0.845, 0.5998], ["O", 0.3232, 0.6537, 0.5766], ["Al", 0.1148, 0.6569, 0.8003], ["Al", 0.6736, 0.1012, 0.9315], ["O", 0.0904, 0.666, 0.9647], ["Al", 0.1505, 0.2884, 0.7003], ["O", 0.5468, 0.7244, 0.5502], ["O", 0.2145, 0.3763, 0.8511], ["La", 0.5528, 0.6661, 0.769], ["O", 0.0867, 0.1311, 0.9878], ["O", 0.5256, 0.1073, 0.9163], ["O", 0.5513, 0.3403, 0.8699], ["O", 0.0987, 0.0866, 0.4787], ["O", 0.4784, 0.4164, 0.6539], ["O", 0.0204, 0.3311, 0.7233], ["O", 0.2841, 0.3838, 0.5804], ["O", 0.7874, 0.43, 0.5673], ["La", 0.3597, 0.3833, 0.7704], ["O", 0.178, 0.9743, 0.9419], ["Al", 0.7495, 0.5859, 0.9057], ["Al", 0.5373, 0.4366, 0.703], ["Al", 0.2552, 0.2248, 0.8444], ["O", 0.9698, 0.0956, 0.9192], ["O", 0.632, 0.144, 0.7876], ["Al", 0.996, 0.6168, 0.6224], ["O", 0.9668, 0.8833, 0.9654], ["O", 0.8474, 0.5713, 0.8652], ["O", 0.1385, 0.5975, 0.4738], ["O", 0.1382, 0.8859, 0.8586], ["O", 0.7616, 0.6849, 0.7886], ["O", 0.254, 0.9331, 0.7127], ["Al", 0.886, 0.7611, 0.7768], ["La", 0.7268, 0.9941, 0.8299], ["O", 0.4247, 0.9157, 0.9682], ["O", 0.1875, 0.1218, 0.8747], ["O", 0.6286, 0.678, 0.4726], ["O", 0.3526, 0.1305, 0.5612], ["Al", 0.3273, 0.7341, 0.6224], ["O", 0.8495, 0.0717, 0.5294], ["Al", 0.2891, 0.4181, 0.8964], ["O", 0.3381, 0.2732, 0.897], ["O", 0.6515, 0.0963, 0.47], ["Al", 0.6616, 0.3756, 0.5431], ["O", 0.6091, 0.5758, 0.8868], ["O", 0.4321, 0.8017, 0.7336], ["La", 0.2327, 0.9807, 0.5239], ["O", 0.6157, 0.0777, 0.5566], ["O", 0.8201, 0.8784, 0.8754], ["Al", 0.0704, 0.197, 0.6169], ["O", 0.0696, 0.9223, 0.5513], ["O", 0.9605, 0.1595, 0.6624], ["La", 0.8654, 0.8749, 0.5532], ["Al", 0.5286, 0.2969, 0.6245], ["Al", 0.8935, 0.39, 0.6042], ["O", 0.5558, 0.3254, 0.5735], ["O", 0.9792, 0.5067, 0.5843], ["Al", 0.4024, 0.7016, 0.5332], ["Al", 0.4857, 0.1063, 0.7941], ["Al", 0.8928, 0.9861, 0.7346], ["O", 0.4995, 0.3212, 0.9554], ["O", 0.1077, 0.9996, 0.7808], ["O", 0.7336, 0.27, 0.5115], ["O", 0.5245, 0.9787, 0.8208], ["O", 0.7283, 0.491, 0.9464], ["O", 0.2025, 0.4304, 0.94], ["Al", 0.4216, 0.8853, 0.8386], ["O", 0.0825, 0.5738, 0.6642], ["O", 0.5025, 0.9546, 0.6727], ["Al", 0.5509, 0.4785, 0.8516], ["O", 0.1284, 0.2257, 0.8045], ["O", 0.3766, 0.5387, 0.8964], ["O", 0.6205, 0.4975, 0.5144], ["Al", 0.1766, 0.8883, 0.8066], ["O", 0.9371, 0.7266, 0.7273], ["Al", 0.7442, 0.3508, 0.6774], ["Al", 0.4763, 0.0479, 0.5497], ["Al", 0.8939, 0.1626, 0.8797], ["La", 0.28, 0.4652, 0.6483], ["La", 0.9764, 0.2188, 0.5217], ["Al", 0.5064, 0.8095, 0.6858], ["Al", 0.8805, 0.53, 0.5417], ["Al", 0.2675, 0.2532, 0.5556], ["O", 0.3607, 0.9436, 0.8848], ["O", 0.4311, 0.5178, 0.8199], ["O", 0.7944, 0.9932, 0.6954], ["O", 0.8027, 0.6575, 0.5351], ["O", 0.8693, 0.3963, 0.6559], ["O", 0.7851, 0.2558, 0.7171], ["Al", 0.4776, 0.9592, 0.9187], ["O", 0.1357, 0.1859, 0.5648], ["Al", 0.9886, 0.0156, 0.656]]}, "structure_after_r2scan": {"lattice_angstrom": [[11.782, 0.0, 0.0], [0.0, 11.782, 0.0], [0.0, 0.0, 32.489]], "sites_fractional": [["Ga", 0.9828, 0.9758, 0.4519], ["In", 0.2104, 0.1979, 0.4523], ["Ga", 0.012, 0.5086, 0.4534], ["In", 0.2368, 0.7163, 0.4485], ["Ga", 0.5081, 0.0229, 0.4518], ["In", 0.7204, 0.2403, 0.4447], ["Ga", 0.5248, 0.5392, 0.4622], ["In", 0.7607, 0.7669, 0.4431], ["As", 0.1089, 0.3624, 0.4095], ["As", 0.3803, 0.1303, 0.4065], ["As", 0.113, 0.8649, 0.408], ["As", 0.3938, 0.6218, 0.4051], ["As", 0.5976, 0.3873, 0.4098], ["As", 0.8849, 0.1276, 0.4091], ["As", 0.604, 0.8807, 0.4061], ["As", 0.8898, 0.6216, 0.4068], ["Ga", 0.997, 0.2482, 0.3617], ["In", 0.2481, 0.9954, 0.363], ["Ga", 1.0, 0.7474, 0.3612], ["In", 0.2489, 0.4941, 0.3645], ["Ga", 0.4962, 0.2541, 0.3616], ["In", 0.7482, 0.0011, 0.3632], ["Ga", 0.4981, 0.7504, 0.3611], ["In", 0.7473, 0.4973, 0.3636], ["As", 0.1151, 0.125, 0.3173], ["As", 0.385, 0.375, 0.3173], ["As", 0.1151, 0.625, 0.3173], ["As", 0.385, 0.875, 0.3173], ["As", 0.6151, 0.125, 0.3173], ["As", 0.885, 0.375, 0.3173], ["As", 0.6151, 0.625, 0.3173], ["As", 0.885, 0.875, 0.3173], ["Ga", 0.0, 0.0, 0.272], ["In", 0.25, 0.25, 0.272], ["Ga", 0.0, 0.5, 0.272], ["In", 0.25, 0.75, 0.272], ["Ga", 0.5, 0.0, 0.272], ["In", 0.75, 0.25, 0.272], ["Ga", 0.5, 0.5, 0.272], ["In", 0.75, 0.75, 0.272], ["As", 0.1151, 0.375, 0.2266], ["As", 0.385, 0.125, 0.2266], ["As", 0.1151, 0.875, 0.2266], ["As", 0.385, 0.625, 0.2266], ["As", 0.6151, 0.375, 0.2266], ["As", 0.885, 0.125, 0.2266], ["As", 0.6151, 0.875, 0.2266], ["As", 0.885, 0.625, 0.2266], ["Ga", 0.0, 0.25, 0.1813], ["In", 0.25, 0.0, 0.1813], ["Ga", 0.0, 0.75, 0.1813], ["In", 0.25, 0.5, 0.1813], ["Ga", 0.5, 0.25, 0.1813], ["In", 0.75, 0.0, 0.1813], ["Ga", 0.5, 0.75, 0.1813], ["In", 0.75, 0.5, 0.1813], ["As", 0.1151, 0.125, 0.136], ["As", 0.385, 0.375, 0.136], ["As", 0.1151, 0.625, 0.136], ["As", 0.385, 0.875, 0.136], ["As", 0.6151, 0.125, 0.136], ["As", 0.885, 0.375, 0.136], ["As", 0.6151, 0.625, 0.136], ["As", 0.885, 0.875, 0.136], ["Ga", 0.0093, 0.9926, 0.0934], ["In", 0.2585, 0.2484, 0.0881], ["Ga", 0.0017, 0.5027, 0.0908], ["In", 0.2617, 0.7379, 0.0892], ["Ga", 0.4992, 0.0018, 0.0903], ["In", 0.7466, 0.2522, 0.0939], ["Ga", 0.4974, 0.5042, 0.087], ["In", 0.7525, 0.7419, 0.09], ["As", 0.1251, 0.3879, 0.0457], ["As", 0.3967, 0.127, 0.0401], ["As", 0.1313, 0.8755, 0.0484], ["As", 0.3756, 0.6236, 0.0302], ["As", 0.6354, 0.3867, 0.0457], ["As", 0.8794, 0.1119, 0.0554], ["As", 0.6156, 0.874, 0.0485], ["As", 0.8889, 0.6212, 0.0422], ["Ga", 0.9997, 0.2384, 0.0189], ["In", 0.2662, 0.9851, 0.9968], ["Ga", 0.0049, 0.7652, 0.0034], ["In", 0.1649, 0.5388, 0.9824], ["Ga", 0.5543, 0.2367, 0.0033], ["In", 0.7658, 0.9853, 0.0052], ["Ga", 0.4962, 0.7876, 0.9954], ["In", 0.8145, 0.4451, 0.997], ["O", 0.2189, 0.2806, 0.5083], ["O", 0.9177, 0.0996, 0.7493], ["O", 0.149, 0.7563, 0.7733], ["O", 0.4084, 0.7267, 0.8348], ["O", 0.9103, 0.8888, 0.6193], ["O", 0.8772, 0.8752, 0.4741], ["La", 0.1258, 0.7239, 0.7002], ["Al", 0.6994, 0.1144, 0.5196], ["La", 0.5709, 0.0998, 0.693], ["O", 0.1847, 0.6035, 0.8416], ["O", 0.9478, 0.4484, 0.5008], ["Al", 0.9062, 0.2005, 0.7082], ["O", 0.0017, 0.9284, 0.7046], ["O", 0.4346, 0.1708, 0.6444], ["O", 0.2315, 0.8632, 0.6065], ["O", 0.9325, 0.3255, 0.9783], ["O", 0.2689, 0.6575, 0.6596], ["La", 0.2978, 0.0381, 0.6471], ["Al", 0.9987, 0.1021, 0.7963], ["O", 0.6062, 0.7325, 0.7007], ["O", 0.9637, 0.7021, 0.8168], ["Al", 0.5395, 0.8068, 0.588], ["O", 0.8235, 0.8835, 0.7759], ["O", 0.2386, 0.3655, 0.7116], ["O", 0.3518, 0.1819, 0.8088], ["La", 0.519, 0.5236, 0.95], ["O", 0.8928, 0.0856, 0.8325], ["Al", 0.7684, 0.5307, 0.8146], ["O", 0.5628, 0.8751, 0.8911], ["O", 0.638, 0.2519, 0.6468], ["Al", 0.1946, 0.9692, 0.8897], ["O", 0.4244, 0.0387, 0.7427], ["O", 0.399, 0.5599, 0.4981], ["O", 0.6683, 0.1436, 0.9827], ["La", 0.7627, 0.7702, 0.6608], ["O", 0.0783, 0.0124, 0.6304], ["La", 0.6756, 0.3021, 0.7744], ["O", 0.695, 0.9441, 0.9487], ["O", 0.1429, 0.2589, 0.6451], ["Al", 0.0703, 0.8699, 0.6044], ["Al", 0.1199, 0.9995, 0.7268], ["La", 0.233, 0.4832, 0.5279], ["La", 0.0143, 0.396, 0.8254], ["O", 0.456, 0.7494, 0.6296], ["O", 0.8582, 0.6131, 0.6492], ["O", 0.7331, 0.1247, 0.8899], ["O", 0.579, 0.7217, 0.9547], ["Al", 0.3321, 0.6059, 0.8491], ["O", 0.4158, 0.0192, 0.4961], ["Al", 0.4579, 0.2469, 0.913], ["La", 0.918, 0.4995, 0.7154], ["Al", 0.6814, 0.8123, 0.9191], ["O", 0.5024, 0.2955, 0.7342], ["O", 0.6651, 0.4406, 0.7062], ["Al", 0.6536, 0.6275, 0.522], ["Al", 0.3488, 0.9109, 0.7457], ["O", 0.9447, 0.2553, 0.5893], ["O", 0.4397, 0.5154, 0.7315], ["O", 0.6314, 0.4687, 0.8114], ["O", 0.2992, 0.9096, 0.7986], ["La", 0.092, 0.2467, 0.9274], ["O", 0.8453, 0.4271, 0.7863], ["O", 0.1707, 0.1265, 0.7113], ["O", 0.0609, 0.7239, 0.6164], ["O", 0.782, 0.6937, 0.9238], ["O", 0.0723, 0.5213, 0.7706], ["O", 0.3096, 0.781, 0.5016], ["Al", 0.0221, 0.0074, 0.961], ["O", 0.9507, 0.2771, 0.8792], ["La", 0.9444, 0.7541, 0.887], ["O", 0.439, 0.8995, 0.5675], ["O", 0.6832, 0.8238, 0.5967], ["O", 0.3094, 0.6423, 0.5709], ["Al", 0.0967, 0.641, 0.8004], ["Al", 0.6559, 0.0843, 0.9329], ["O", 0.0682, 0.6762, 0.9631], ["Al", 0.1359, 0.2648, 0.6992], ["O", 0.5403, 0.6995, 0.5474], ["O", 0.214, 0.3497, 0.8488], ["La", 0.5333, 0.6517, 0.7661], ["O", 0.0824, 0.1253, 0.9893], ["O", 0.5053, 0.0976, 0.9194], ["O", 0.5101, 0.3277, 0.8721], ["O", 0.0929, 0.0706, 0.4792], ["O", 0.4601, 0.4058, 0.6519], ["O", 0.0036, 0.3056, 0.7196], ["O", 0.2683, 0.3627, 0.5813], ["O", 0.7803, 0.4218, 0.5666], ["La", 0.3377, 0.3726, 0.7704], ["O", 0.1584, 0.9594, 0.9428], ["Al", 0.7428, 0.5609, 0.9042], ["Al", 0.5165, 0.4192, 0.7016], ["Al", 0.2208, 0.2004, 0.8347], ["O", 0.9568, 0.0781, 0.9213], ["O", 0.6084, 0.1283, 0.7866], ["Al", 0.9908, 0.5998, 0.6271], ["O", 0.9352, 0.8956, 0.9797], ["O", 0.8359, 0.5375, 0.863], ["O", 0.1354, 0.5867, 0.4739], ["O", 0.118, 0.8739, 0.8584], ["O", 0.7431, 0.6572, 0.7879], ["O", 0.2312, 0.9109, 0.7115], ["Al", 0.8648, 0.7388, 0.7767], ["La", 0.7019, 0.9782, 0.8331], ["O", 0.4115, 0.903, 0.9678], ["O", 0.1784, 0.1093, 0.8739], ["O", 0.6275, 0.6663, 0.47], ["O", 0.3413, 0.1098, 0.566], ["Al", 0.3069, 0.7317, 0.6152], ["O", 0.8396, 0.0668, 0.5269], ["Al", 0.2718, 0.4065, 0.8957], ["O", 0.3122, 0.2733, 0.916], ["O", 0.6431, 0.0912, 0.4684], ["Al", 0.6539, 0.3667, 0.5424], ["O", 0.5996, 0.5558, 0.886], ["O", 0.412, 0.784, 0.7313], ["La", 0.229, 0.9449, 0.5324], ["O", 0.6059, 0.0652, 0.5546], ["O", 0.7898, 0.8575, 0.8768], ["Al", 0.0472, 0.1694, 0.6186], ["O", 0.0477, 0.8897, 0.5508], ["O", 0.9364, 0.1407, 0.6603], ["La", 0.8452, 0.8741, 0.5506], ["Al", 0.51, 0.2875, 0.622], ["Al", 0.8848, 0.3826, 0.604], ["O", 0.5437, 0.3185, 0.5714], ["O", 0.9715, 0.5034, 0.5847], ["Al", 0.3974, 0.6859, 0.5292], ["Al", 0.4628, 0.089, 0.7916], ["Al", 0.8733, 0.9597, 0.7344], ["O", 0.5058, 0.3166, 0.9584], ["O", 0.0849, 0.9855, 0.7804], ["O", 0.7248, 0.2626, 0.5107], ["O", 0.5019, 0.9646, 0.8193], ["O", 0.7167, 0.4757, 0.947], ["O", 0.1578, 0.4404, 0.9295], ["Al", 0.401, 0.8725, 0.8386], ["O", 0.069, 0.5373, 0.6682], ["O", 0.4725, 0.9424, 0.6702], ["Al", 0.5294, 0.4615, 0.8516], ["O", 0.095, 0.2138, 0.8031], ["O", 0.3618, 0.5273, 0.8965], ["O", 0.6186, 0.4841, 0.511], ["Al", 0.1555, 0.8741, 0.8061], ["O", 0.9216, 0.7024, 0.7286], ["Al", 0.7261, 0.3351, 0.675], ["Al", 0.4653, 0.0355, 0.5479], ["Al", 0.88, 0.1448, 0.8821], ["La", 0.2616, 0.4539, 0.648], ["La", 0.974, 0.2088, 0.5221], ["Al", 0.4819, 0.7962, 0.6821], ["Al", 0.8753, 0.5199, 0.5409], ["Al", 0.2491, 0.2271, 0.5594], ["O", 0.3403, 0.9311, 0.8848], ["O", 0.4145, 0.5086, 0.819], ["O", 0.7964, 0.9705, 0.6886], ["O", 0.7991, 0.6471, 0.5331], ["O", 0.8526, 0.3807, 0.6551], ["O", 0.7643, 0.2364, 0.7139], ["Al", 0.4584, 0.9494, 0.918], ["O", 0.1212, 0.1523, 0.5683], ["Al", 0.9353, 0.9909, 0.6577]]}, "definitions": "The barrier for holes is the channel's valence edge less the insulator's, and that for electrons is the insulator's conduction edge less the channel's. By our own rule, the glass's valence edge passes over one filled level for every 20 anions, which in oxides usually puts it 0.2 to 0.7 eV under the highest, and with nitrogen can put it further. Its conduction edge passes over up to as many empty levels that are spread over fewer than ten atoms.", "run_times": ["r²SCAN and HSE06 on the channel's crystal in our DFT code (8 atoms): 279 s on 16 vCPUs (AMD EPYC).", "melt, quench and vibrations of the glass with PET-MAD, 6 runs (110 atoms): 1,191 to 2,491 s each on 4 vCPUs (AMD EPYC, Intel Xeon).", "r²SCAN relaxation of the glass in our DFT code, 6 runs (110 atoms): 117 to 290 s each on 16 vCPUs (AMD EPYC).", "levels of the glass in our DFT code, once with HSE06 and twice with dielectric-dependent PBE0, 6 runs (110 atoms): 220 to 383 s each on 16 vCPUs (AMD EPYC, Intel Xeon).", "melt and quench of the insulator on the channel with PET-MAD, 10 runs (250 atoms): 653 to 1,737 s each on 16 vCPUs (AMD EPYC, Intel Xeon).", "r²SCAN relaxation of the stack in our DFT code, 10 runs (250 atoms): 226 to 835 s each on 16 vCPUs (AMD EPYC, Intel Xeon)."]}